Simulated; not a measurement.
{"formula": "K2Mg(CO3)2", "space_group": "R-3m", "property": "dielectric response", "method": {"name": "r²SCAN perturbation theory, at 0 K", "program": "dft", "known_error": "In our tests against measurements, in r²SCAN, electronic permittivities of main-group and closed-shell compounds were typically 4% too high (65 crystals), and static ones under 20 were 4% off (85, mostly measured at room temperature)."}, "notes": ["The indices and the reflectance, at normal incidence, hold well below the gap and above the vibrations, and the polarisability is by Clausius and Mossotti's relation. A single permittivity is a mean over directions, and the single index and the reflectance follow from the mean electronic permittivity. The principal indices are listed lowest first, and the birefringence is their spread.", "Tensors have x along a and y in the plane of a and b, and a Born tensor is that of the atom at its site's listed position, with a row for each direction of the field.", "The listed frequencies are harmonic, at Γ and transverse, with each degenerate set given once. Stability away from Γ wasn't calculated.", "The remaining notes are on the crystal's structure and ground state.", "The gap in r²SCAN is typically 20 to 30% too narrow, by our tests."], "values": {"static_permittivity": 6.28, "electronic_permittivity": 2.47, "ionic_permittivity": 3.8, "refractive_index": 1.57, "principal_refractive_indices": [1.47, 1.622, 1.622], "birefringence": 0.152, "reflectance_below_the_gap": 0.05, "electronic_polarisability_Å3_per_formula_unit": 10.4, "static_permittivity_tensor": [[6.53, 0, 0], [0, 6.53, 0], [0, 0, 5.78]], "electronic_permittivity_tensor": [[2.63, 0, 0], [0, 2.63, 0], [0, 0, 2.16]], "born_charges_e": [{"site": "K", "mean": 1.19, "tensor": [[1.21, 0, 0], [0, 1.21, 0], [0, 0, 1.14]]}, {"site": "Mg", "mean": 2.4, "tensor": [[2.57, 0, 0], [0, 2.57, 0], [0, 0, 2.06]]}, {"site": "C", "mean": 2.09, "tensor": [[2.99, 0, 0], [0, 2.99, 0], [0, 0, 0.31]]}, {"site": "O", "mean": -1.49, "tensor": [[-2.17, 0.59, -0.03], [0.59, -1.49, 0.02], [-0.06, 0.04, -0.82]]}], "infrared_active_frequencies_cm-1": [144, 193, 232, 312, 350, 688, 861, 1108, 1443], "permittivity_that_each_adds": [0.96, 0.52, 0.38, 1.38, 0.23, 0.0, 0.02, 0.0, 0.31], "other_optical_frequencies_cm-1": [79, 127, 163, 191, 205, 240, 267, 688, 880, 1111, 1405], "highest_polar_longitudinal_frequency_cm-1": 1569}, "structure": {"cell": {"a": 5.154, "c": 17.184}, "sites": [["K", "6c", 0, 0, 0.2103], ["Mg", "3a", 0, 0, 0], ["C", "6c", 0, 0, 0.404], ["O", "18h", 0.1443, 0.8557, 0.5947]], "relaxed_in": "r²SCAN", "starting_structure": "a calculated one from the Materials Project"}, "ground_state": {"method": "r²SCAN", "program": "dft", "energy_above_hull_meV_per_atom": 0, "magnetic_order": "none"}, "notes_on_the_results": {"notes": ["Of the 3.80 that the ions add to the mean permittivity, 1.38 comes from the vibration at 312 cm⁻¹ (kinetic energy 64% Mg and 34% O), 0.96 from that at 144 cm⁻¹ (63% K and 29% O) and 0.52 from that at 193 cm⁻¹ (64% K, 20% O and 11% Mg). The polar vibrations' mean frequency, weighted by what each adds and taken over inverse squares, is 214 cm⁻¹.", "The lowest optical vibration's kinetic energy is 70% O and 21% K, and the highest one's 74% C and 26% O.", "The structure's symmetry forbids piezoelectricity."]}, "run_times": {"this_property": ["r²SCAN DFPT Γ-point phonons, permittivity and Born charges with their ground state (11 atoms, 108 k-points, further k-points of its own for the field's response): 14 s on 16 vCPUs (AMD EPYC)."]}}